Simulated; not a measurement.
{"formula": "Cu3B7O13I", "space_group": "F-43c", "property": "orbital make-up of the electronic states", "method": {"name": "r²SCAN+U (U = 3 eV on Cu), with Löwdin's projections of the states", "program": "our DFT code", "known_error": "In our tests on eleven compounds of Cr to Ni, VASP's U, which acts on other orbitals than our DFT code's, gave the d states 1 to 9 points more of the valence edge, in one made the lowest empty state another band's, and moved the d states' centre up by up to 0.4 eV and the anion's p down by up to 0.6 in the five where those were compared, while another choice of orbitals often changes a share by 10 to 60% of itself."}, "notes": ["Our DFT code projects the states on free atoms' orbitals, made orthogonal by Löwdin's method, and our own script averages over energy, so counts and shares are approximate.", "A shell's centre is the mean energy of the middle 80% of its filled states, over all its element's atoms, and its marks are the means around their 10% and 90% points. Its count includes its share of the bonds, so a formally empty shell has one too.", "What a shell has below the lowest energy that is counted, as in the 2s bands of N, O and F, is left out, so its count can be short.", "Energies are from the valence-band top, and states are counted down to −12 eV. A shell may have gaps between its marks, so its centre is a mean and needn't be a level. Weight in a distant band can pull a mark far out, and the centre too.", "The U lowers the filled states of the shell that it acts on and raises the empty ones, so these figures depend on its size.", "The shares of the highest filled and the lowest empty state are means over any states that are degenerate with them. Those within 0.3 eV can differ, since a flatter band nearby can outweigh that state.", "The rest of the states lies in shells that aren't named, such as most elements' outer s, or in no orbital, as between the atoms. Most metals' empty p shells aren't projected on, so their neighbours' counts and shares take in part of that weight.", "These states are calculated without spin–orbit coupling, which would split I 5p.", "The remaining notes are on the crystal's structure and ground state.", "In our tests on ten oxides and oxychlorides of divalent Cu, the gap in r²SCAN with a U missed measured ones by 0.4 eV on average, and was from 1.0 too narrow to 0.4 too wide.", "With spin–orbit coupling a gap in r²SCAN+U is usually too narrow, so it needn't be nearer the real one than the gap without.", "r²SCAN+U can choose the wrong magnetic order, or give one to a crystal that really has none."], "caution": "The crystal's structure or ground state is in some doubt; see the notes after the results.", "values": {"filled_shells": {"Cu 3d": {"electrons_per_atom": 9.2, "centre_eV": -4.45, "lower_mark_eV": -6.3, "upper_mark_eV": -2.8}, "B 2p": {"electrons_per_atom": 1.1, "centre_eV": -6.91, "lower_mark_eV": -9.1, "upper_mark_eV": -3.7}, "O 2p": {"electrons_per_atom": 4.9, "centre_eV": -4.77, "lower_mark_eV": -8.9, "upper_mark_eV": -1.8}, "I 5p": {"electrons_per_atom": 5.6, "centre_eV": -0.92, "lower_mark_eV": -3.8, "upper_mark_eV": -0.1}}, "shares_within_0.3_eV_of_the_valence_band_top_percent": {"I 5p": 68, "O 2p": 17, "Cu 3d": 12, "the rest": 3}, "shares_within_0.3_eV_of_the_conduction_band_bottom_percent": {"Cu 3d": 72, "O 2p": 21, "B 2p": 1, "I 5p": 1, "the rest": 5}, "shares_of_the_highest_filled_state_percent": {"I 5p": 69, "O 2p": 16, "Cu 3d": 13, "the rest": 3}, "shares_of_the_lowest_empty_state_percent": {"Cu 3d": 73, "O 2p": 20, "B 2p": 1, "the rest": 5}}, "structure": {"cell": {"a": 12.014}, "sites": [["Cu", "24c", 0, 0.25, 0.25], ["B", "24d", 0.25, 0, 0], ["B", "32e", 0.0807, 0.0807, 0.0807], ["O", "8a", 0, 0, 0], ["O", "96h", 0.0176, 0.0984, 0.1801], ["I", "8b", 0.25, 0.25, 0.25]], "relaxed_in": "r²SCAN+U (U = 3 eV on Cu)", "starting_structure": "a measured one from the Crystallography Open Database"}, "ground_state": {"method": "r²SCAN+U", "program": "our DFT code", "energy_above_hull_meV_per_atom": 12, "magnetic_order": "antiferromagnetic"}, "notes_on_the_results": {"notes": ["The remaining notes are on the crystal's structure and ground state.", "In rougher runs, whose k-points may differ, another magnetic order lies only 1.8 meV per Cu above the one that is given, and has a gap in r²SCAN+U that is about 0.4 eV narrower.", "The electrons with a U may settle in several states, and this is the lowest that a search found in this cell.", "The ground state's band edges weren't searched for again with spin–orbit coupling, so its gap with that may be too wide."]}, "run_times": {"this_property": ["Our DFT code, r²SCAN+U single point with density of states (48 atoms, 4×4×4 k-mesh, 8×8×8 k-mesh for the density of states, spin-polarised): 3.3 min on 16 vCPUs (AMD EPYC)."]}}